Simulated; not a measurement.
{"formula": "Y2MgIr4Sn3", "space_group": "P-4m2", "property": "electric field gradients and quadrupole couplings", "method": {"name": "r²SCAN", "program": "dft", "known_error": "These runs use's own PAW data, which differ from the ground state's."}, "notes": ["The gradients are for atoms at rest. Vzz is the tensor's principal value of largest size. A coupling is the size of eQVzz/h, for the isotope's tabulated quadrupole moment Q (Stone, IAEA, INDC(NDS)-0833, 2021). A site's number counts its element's sites in the structure's order.", "Spin–orbit coupling is left out, which can move the gradients at and beside Ir and Sn. In our tests it moved some heavy elements' by next to nothing, and Bi's in Bi₂Se₃ by over half."], "caution": "Some of these results are doubtful; see the notes after them.", "values": {"sites": {"Y": {"Vzz_1e21_V_per_m2": 3.83, "asymmetry": 0.04}, "Mg": {"Vzz_1e21_V_per_m2": -0.62, "asymmetry": 0.0, "isotope": "25Mg", "quadrupole_coupling_size_MHz": 2.97, "highest_NQR_line_MHz": 0.89}, "Ir1": {"Vzz_1e21_V_per_m2": 15.1, "asymmetry": 0.0, "Vzz_axis": "along c", "isotope": "191Ir", "quadrupole_coupling_size_MHz": 298, "highest_NQR_line_MHz": 149}, "Ir2": {"Vzz_1e21_V_per_m2": 14.1, "asymmetry": 0.0, "Vzz_axis": "along c", "isotope": "191Ir", "quadrupole_coupling_size_MHz": 278, "highest_NQR_line_MHz": 139}, "Ir3": {"Vzz_1e21_V_per_m2": 17.2, "asymmetry": 0.82, "Vzz_axis": "at right angles to c", "isotope": "191Ir", "quadrupole_coupling_size_MHz": 340, "highest_NQR_line_MHz": 188}, "Sn1": {"Vzz_1e21_V_per_m2": -2.56, "asymmetry": 0.0}, "Sn2": {"Vzz_1e21_V_per_m2": -8.65, "asymmetry": 0.03}}}, "structure": {"cell": {"a": 4.234, "c": 11.443}, "sites": [["Y", "2g", 0, 0.5, 0.2524], ["Mg", "1a", 0, 0, 0], ["Ir", "1c", 0.5, 0.5, 0.5], ["Ir", "1d", 0, 0, 0.5], ["Ir", "2g", 0, 0.5, 0.8562], ["Sn", "1b", 0.5, 0.5, 0], ["Sn", "2g", 0, 0.5, 0.6313]], "relaxed_in": "r²SCAN", "starting_structure": "a guess, made by putting other elements into a known structure and scaling its cell"}, "ground_state": {"method": "r²SCAN", "program": "dft", "energy_above_hull_meV_per_atom": 120, "magnetic_order": "none"}, "notes_on_the_results": {"notes": ["By Löwdin's projections in the DFT code, Ir1's d orbitals hold 8.20 electrons, and dxy + dx²−y² − (dxz + dyz)/2 − dz² is −0.11, with z along the axis of Vzz; Ir2's d orbitals hold 8.19 electrons, and dxy + dx²−y² − (dxz + dyz)/2 − dz² is −0.09, with z along the axis of Vzz; Ir3's d orbitals hold 8.41 electrons, and dxy + dx²−y² − (dxz + dyz)/2 − dz² is −0.13, with z along the axis of Vzz. These counts move charge from anions to cations, so they compare only between sites with like neighbours, and to about 0.03 electron. A positive imbalance makes Vzz more positive, but uneven p orbitals, which aren't counted, often outweigh it.", "The gradient at Ir1, Ir2 and Ir3 is less sure than the known error says.", "At Y, Mg, Sn1 and Sn2, a coarser mesh of k-points may change the gradient by up to a quarter, or by 0.04 × 10²¹ V/m² where it is small.", "Where the asymmetry is near 1, Vzz's sign and axis say little."]}, "run_times": {"this_property": ["r²SCAN single point with electric field gradients (10 atoms, 1,960 k-points): 4.5 min on 4 vCPUs (Intel Xeon).", "r²SCAN single point with electric field gradients on a coarser k-mesh as a check (10 atoms, 968 k-points): 58 s on 4 vCPUs (Intel Xeon).", "r²SCAN single point (10 atoms, 384 k-points): 36 s on 4 vCPUs (AMD EPYC).", "Together these used 24 vCPU-minutes."]}}